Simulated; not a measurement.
{"formula": "ZrSnTe4", "space_group": "Cmc2_1", "property": "infrared spectrum", "method": {"name": "r²SCAN+rVV10, from the harmonic vibrations at Γ and the Born charges, with the response to a field in r²SCAN", "program": "dft", "known_error": "In our tests of r²SCAN on 200 measured infrared and Raman lines of 41 crystals, half of the frequencies were within 1.6% and nine in ten within 7%, soft ones worst, but no intensity was compared with a measurement."}, "notes": ["By symmetry, the optical modes are 6A2, seen in Raman spectra alone; and 11A1 + 5B1 + 11B2, seen in both Raman and infrared spectra.", "Only a few kinds of bond are examined in naming a mode's motion, so it may also stretch others.", "The lines are at their harmonic, transverse frequencies. Stability away from Γ wasn't calculated. Intensities are areas, averaged over directions and for a mole of the formula as it's written. A relative one has the largest as 100, and is null where symmetry forbids the line. Brackets give the direction of the field that is absorbed. Only the main shares of the kinetic energy are given.", "The values leave out spin–orbit coupling."], "caution": "The crystal's structure or ground state is in some doubt; see the notes after the results.", "values": {"infrared_active_lines": 27, "strongest_line_cm-1": 162, "its_intensity_km_per_mol": 335, "total_intensity_km_per_mol": 702, "highest_polar_longitudinal_frequency_cm-1": 225, "lines": [{"frequency_cm-1": 31, "symmetry": "A1 (∥ c)", "relative_intensity": 0, "raman_active": true, "kinetic_energy": "Te 72%, Sn 24%"}, {"frequency_cm-1": 39, "symmetry": "A2", "relative_intensity": null, "raman_active": true, "kinetic_energy": "Te 84%, Zr 15%"}, {"frequency_cm-1": 48, "symmetry": "A2", "relative_intensity": null, "raman_active": true, "kinetic_energy": "Te 63%, Sn 36%"}, {"frequency_cm-1": 52, "symmetry": "A1 (∥ c)", "relative_intensity": 2, "raman_active": true, "kinetic_energy": "Te 78%"}, {"frequency_cm-1": 52, "symmetry": "B2 (∥ b)", "relative_intensity": 0, "raman_active": true, "kinetic_energy": "Te 94%"}, {"frequency_cm-1": 59, "symmetry": "B1 (∥ a)", "relative_intensity": 7, "raman_active": true, "kinetic_energy": "Te 91%"}, {"frequency_cm-1": 67, "symmetry": "A2", "relative_intensity": null, "raman_active": true, "kinetic_energy": "Te 84%, Sn 16%"}, {"frequency_cm-1": 70, "symmetry": "B1 (∥ a)", "relative_intensity": 1, "raman_active": true, "kinetic_energy": "Te 69%, Sn 27%"}, {"frequency_cm-1": 72, "symmetry": "B2 (∥ b)", "relative_intensity": 0, "raman_active": true, "kinetic_energy": "Te 78%"}, {"frequency_cm-1": 77, "symmetry": "B2 (∥ b)", "relative_intensity": 0, "raman_active": true, "kinetic_energy": "Te 75%, Sn 18%"}, {"frequency_cm-1": 81, "symmetry": "A1 (∥ c)", "relative_intensity": 0, "raman_active": true, "kinetic_energy": "Te 73%, Sn 25%"}, {"frequency_cm-1": 84, "symmetry": "A2", "relative_intensity": null, "raman_active": true, "kinetic_energy": "Te 99%"}, {"frequency_cm-1": 85, "symmetry": "B1 (∥ a)", "relative_intensity": 6, "raman_active": true, "kinetic_energy": "Te 99%"}, {"frequency_cm-1": 87, "symmetry": "A1 (∥ c)", "relative_intensity": 0, "raman_active": true, "kinetic_energy": "Te 91%"}, {"frequency_cm-1": 92, "symmetry": "A1 (∥ c)", "relative_intensity": 2, "raman_active": true, "kinetic_energy": "Te 86%"}, {"frequency_cm-1": 92, "symmetry": "B2 (∥ b)", "relative_intensity": 2, "raman_active": true, "kinetic_energy": "Te 81%, Sn 18%"}, {"frequency_cm-1": 98, "symmetry": "B2 (∥ b)", "relative_intensity": 0, "raman_active": true, "kinetic_energy": "Te 73%, Sn 27%"}, {"frequency_cm-1": 112, "symmetry": "B2 (∥ b)", "relative_intensity": 0, "raman_active": true, "kinetic_energy": "Te 95%"}, {"frequency_cm-1": 114, "symmetry": "A1 (∥ c)", "relative_intensity": 3, "raman_active": true, "kinetic_energy": "Te 98%"}, {"frequency_cm-1": 148, "symmetry": "A1 (∥ c)", "relative_intensity": 40, "raman_active": true, "kinetic_energy": "Te 56%, Sn 44%", "motion": "stretches Sn–Te"}, {"frequency_cm-1": 151, "symmetry": "B2 (∥ b)", "relative_intensity": 0, "raman_active": true, "kinetic_energy": "Te 59%, Sn 35%", "motion": "stretches Sn–Te"}, {"frequency_cm-1": 151, "symmetry": "B1 (∥ a)", "relative_intensity": 1, "raman_active": true, "kinetic_energy": "Te 43%, Sn 38%, Zr 19%", "motion": "stretches Sn–Te"}, {"frequency_cm-1": 154, "symmetry": "A2", "relative_intensity": null, "raman_active": true, "kinetic_energy": "Te 50%, Sn 44%", "motion": "stretches Sn–Te"}, {"frequency_cm-1": 161, "symmetry": "A2", "relative_intensity": null, "raman_active": true, "kinetic_energy": "Zr 78%, Te 20%"}, {"frequency_cm-1": 162, "symmetry": "B1 (∥ a)", "relative_intensity": 100, "raman_active": true, "kinetic_energy": "Zr 65%, Te 27%"}, {"frequency_cm-1": 166, "symmetry": "A1 (∥ c)", "relative_intensity": 20, "raman_active": true, "kinetic_energy": "Te 40%, Zr 36%, Sn 24%", "motion": "stretches Sn–Te"}, {"frequency_cm-1": 176, "symmetry": "A1 (∥ c)", "relative_intensity": 1, "raman_active": true, "kinetic_energy": "Te 52%, Zr 47%"}, {"frequency_cm-1": 177, "symmetry": "B2 (∥ b)", "relative_intensity": 0, "raman_active": true, "kinetic_energy": "Zr 51%, Te 40%"}, {"frequency_cm-1": 182, "symmetry": "B2 (∥ b)", "relative_intensity": 8, "raman_active": true, "kinetic_energy": "Te 52%, Sn 33%, Zr 15%", "motion": "stretches Sn–Te"}, {"frequency_cm-1": 206, "symmetry": "A1 (∥ c)", "relative_intensity": 4, "raman_active": true, "kinetic_energy": "Te 47%, Zr 31%, Sn 22%"}, {"frequency_cm-1": 209, "symmetry": "B2 (∥ b)", "relative_intensity": 4, "raman_active": true, "kinetic_energy": "Te 42%, Zr 40%, Sn 18%"}, {"frequency_cm-1": 221, "symmetry": "B2 (∥ b)", "relative_intensity": 0, "raman_active": true, "kinetic_energy": "Zr 51%, Te 41%"}, {"frequency_cm-1": 224, "symmetry": "A1 (∥ c)", "relative_intensity": 6, "raman_active": true, "kinetic_energy": "Zr 52%, Te 37%"}]}, "structure": {"cell": {"a": 4.075, "b": 16.439, "c": 11.46}, "sites": [["Zr", "4a", 0, 0.1497, 0], ["Sn", "4a", 0, 0.2754, 0.1899], ["Te", "4a", 0, 0.1099, 0.7364], ["Te", "4a", 0, 0.2256, 0.4306], ["Te", "4a", 0, 0.4, 0.6811], ["Te", "4a", 0, 0.4821, 0.4737]], "relaxed_in": "r²SCAN+rVV10", "starting_structure": "a calculated one, made by putting other elements into a structure from the Materials Project or the Crystallography Open Database and relaxing it with the learned potential PET-OMat"}, "ground_state": {"method": "r²SCAN+rVV10", "program": "dft", "energy_above_hull_meV_per_atom": 5, "magnetic_order": "none"}, "notes_on_the_results": {"notes": ["The Born charges, as means over directions and each element's atoms, are 2.29 for Zr, 2.75 for Sn and −1.26 for Te. A line's dipole needn't follow from the mean Born charges, since their principal values run from 0.70 to 4.09 for Zr, from 1.52 to 3.42 for Sn and from −3.35 to 0.90 for Te.", "The remaining notes are on the crystal's structure and ground state.", "In r²SCAN+rVV10, a gap as narrow as this crystal's is often half the real one, or less."]}, "run_times": {"this_property": ["r²SCAN+rVV10 finite-difference Γ-point phonons with their ground state (12 atoms, 120 k-points): 4.0 min on 16 vCPUs (Intel Xeon 6975P-C).", "r²SCAN DFPT permittivity and Born charges with their ground state (12 atoms, 120 k-points, further k-points of its own for the field's response): 8 s on one H100 GPU.", "Together these used 64 vCPU-minutes and 8 s of an H100."]}}